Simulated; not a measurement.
{"formula": "Hf2Al4C5", "space_group": "R-3m", "property": "optical response and colour of a metal", "method": {"name": "r²SCAN", "program": "dft", "known_error": "In our tests on 21 metals, its reflectance near 633 nm missed the measured one by 4 percentage points in the median, but by 19 to 28 in copper, TiN and AuAl₂, and in an earlier test by 38 in VN."}, "notes": ["The spectrum is that of independent particles, without local fields or spin–orbit coupling. The free electrons' damping isn't calculated, but taken as 0.1 eV. The transitions between bands are smeared by 0.1 eV, and their lifetimes, which would smooth peaks and dips, are left out.", "A reflectance is a flat surface's at normal incidence, and the colour is that of its mirror reflection in daylight. They and ε are means over polarisations. The film is free-standing and has that mean ε, and the sunlight is AM1.5G. The sphere is far smaller than the wavelength, and a value for a range is a mean over photon energy. The dip is the lowest clear local minimum from 390 to 750 nm, and its place is only rough.", "The lowest plasmon is taken as the first energy at which ε₁ rises through zero with an ε₂ under 2, or under 5 if that zero is sharp. The strongest peak of energy loss can lie far higher. Over 8 eV ε₁ often grazes zero, so the plasmon can be many eV wide, and another zero could have counted. Its energy hasn't been tested against measurement."], "values": {"unscreened_plasma_energy_of_free_electrons_eV": 2.35, "least_unscreened_plasma_energy_over_polarisations_eV": 1.08, "polarisation_of_plasmon_and_onset": "across c", "lowest_plasmon_eV": 20.31, "interband_onset_eV": null, "reflectance_percent": {"450 nm": 23, "550 nm": 44, "633 nm": 40, "650 nm": 38}, "permittivity_at_633_nm": {"ε1": 11, "ε2": 12}, "dip_in_reflectance": {"wavelength_nm": 410, "reflectance_percent": 21}, "interband_ε2": {"0.5 eV": 8.6, "0.75 eV": 3.2, "1 eV": 4.0, "1.25 eV": 6.4, "1.5 eV": 9.5, "2 eV": 13, "3 eV": 3.9, "5 eV": 8.5}, "colour_CIELAB": {"L*": 70, "a*": -5, "b*": 23, "C*": 24}, "sunlight_absorbed_by_an_opaque_piece_percent": 65, "daylight_through_a_10_nm_film_percent": 38, "width_of_hyperbolic_range_eV": 0.01, "absorption_of_a_small_sphere_in_water_um2_per_um3": {"400 to 700 nm": 16, "700 to 1350 nm": 4.3}, "mean_interband_ε2_from_800_to_2500_nm": 5.8}, "structure": {"cell": {"a": 3.32, "c": 40.822}, "sites": [["Hf", "6c", 0, 0, 0.366], ["Al", "6c", 0, 0, 0.0887], ["Al", "6c", 0, 0, 0.1892], ["C", "3a", 0, 0, 0], ["C", "6c", 0, 0, 0.136], ["C", "6c", 0, 0, 0.2671]], "relaxed_in": "r²SCAN", "starting_structure": "a calculated one from the Materials Project"}, "ground_state": {"method": "r²SCAN", "program": "dft", "energy_above_hull_meV_per_atom": 19, "magnetic_order": "none"}, "notes_on_the_results": {"notes": ["The free electrons' plasma energy is 2.35 eV (2.8 across c and 1.1 along c). The plasmon is given for light polarised across c, where the crystal conducts best. That polarisation's ε₁ first rises through zero at 0.80 eV, but with an ε₂ of 4.0 that is too damped to count as a plasmon. With such a loss a zero counts only if its width is under a fifth of its energy, and this one's width is 0.19 eV, which depends on the assumed damping. The lowest zero that is sharp, or has little loss, is the plasmon at 20.31 eV.", "Up to 8 eV, the mean ε₂ of the transitions between bands has local peaks of 15 at 2.1 eV and 11 at 6.3 eV. For light polarised across c, the ε₂ of the transitions between bands is already over 1 at 0.3 eV, the lowest energy that is looked at, so no onset is given. A clear window, in which it stays under 1 just above the plasmon, is looked for only where the plasmon lies under 5 eV.", "At 633 nm, depending on the polarisation, it reflects 42% across c and 35% along c, a contrast of 7 points.", "Between 0.5 and 5 eV, a small sphere of it in water absorbs with its most prominent peak at 2.43 eV, where its cross-section for each volume is 24 μm² per μm³ and ε is 0.53 + 7.2i for the polarisation that absorbs most. The sphere's plasmon needs ε₁ near −3.5 and a small ε₂.", "From 0.3 eV, the lowest energy that is looked at, to 0.79 eV, ε₁ is negative for one polarisation and positive for another, and that is the widest of several such stretches. But to count as hyperbolic it has to be larger in size than ε₂ in both, and no such range is 0.05 eV wide. Within that stretch it comes nearest at 0.69 eV, where ε is −5.4 + 5.1i across c and 7.7 + 6.9i along c."]}, "run_times": {"this_property": ["r²SCAN single point with independent-particle optics (11 atoms, 578 k-points, 53 empty bands): 16 min on 4 vCPUs (AMD EPYC)."]}}